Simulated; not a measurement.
{"property": "core-level binding energies and their shifts (XPS)", "surface": "hydroxylated anatase TiO₂(001), with 4.7 terminal OH per nm²", "species": "What this step leaves on the surface.", "step": "First ligand exchange, on hydroxylated anatase TiO₂(001), with 4.7 terminal OH per nm²: Ti(OMe)₄ monomer binds at O–H and loses OMe as MeOH", "equation": "O–H* + Ti(OMe)₄ → O–Ti(OMe)₃* + MeOH", "notation": "A star marks what is bound to the surface. OMe is methoxo. Ti(OMe)₄ arrives as a monomer. Such compounds can form dimers or chains, and the energies leave out what it takes to part those.", "molecules": ["Ti(OMe)₄, tetramethoxotitanium", "MeOH, methanol"], "structure_from": "r²SCAN+rVV10 in our DFT code relaxed it, after a search with a learned potential. In that functional the step's energy is -1.49 eV, where a negative one is downhill. That doesn't show that the step occurs, and the product may have lower forms.", "series": ["Core levels after a step on several surfaces: Ti(OMe)₄ monomer binds at X–H and loses OMe as MeOH, changing the surface", "Core levels after a step on hydroxylated anatase TiO₂(001), with 4.7 terminal OH per nm²: TiL₄ binds at O–H and loses L as HL, changing the ligand L", "Core levels after a step on hydroxylated anatase TiO₂(001), with 4.7 terminal OH per nm²: a precursor of Ti binds at O–H and loses OMe as MeOH, changing the rest of the precursor", "Core levels after a step on hydroxylated anatase TiO₂(001), with 4.7 terminal OH per nm²: Ti(OMe)₄ monomer loses one OMe after another, the first as it arrives from the gas, changing the number of ligands already lost"], "slab": "The slab was cut from the bulk crystal, with 4 trilayers, of which the lowest 2 are held. Split water has opened every third row of its Ti–O–Ti bridges, at places that were sought with the learned potential PET-MAD and ranked in r²SCAN+rVV10. Its back has the same ending, which is held too. Here its cell has 81 O, 37 Ti, 20 H and 3 C in all, on 1.28 nm², which makes 0.78 of the added species per nm². The spacing of the opened rows is this cell's, and the slab leaves out the real clean face's reconstruction. One OH in six gives no hydrogen bond.", "definition": "A binding energy is the energy that takes one electron out of that atom's core shell, with the other electrons relaxed and the nuclei held, as in the main line of an X-ray photoelectron spectrum (XPS). It counts from the clean face's vacuum level, with the substrate's own lines held where they are on the clean face, as spectra are aligned in practice. A measured spectrum counts from the sample's Fermi level, and so lies several eV lower, so it's the distances between the lines here, the substrate's included, that compare with one. A shift is this line less the other, so that a positive one is a higher binding energy. Its initial-state part is the change in the depth of the shell's Kohn–Sham level without a hole, and its final-state part is the rest, which is negative where the hole is better screened. Satellites, multiplets and vibrations are left out.", "method": "Plane-wave PAW DFT in VASP 6.6.1, in r²SCAN, HSE06 and PBEsol, all on that one structure, with a cutoff of 450 eV, real-space projectors, Gaussian smearing of 0.05 eV, a shifted 2×2 mesh, and the Coulomb kernel cut off across the vacuum. The PAW files are O, Ti_sv, H and C. Each energy is the difference of two self-consistent total energies, with and without the hole (ΔSCF). The hole is spherical and has no spin, and the rest of the core is frozen. The runs have no spin. The electron leaves the slab. Our own classical correction turns the thin slab, with a hole in every cell, into a thick solid with one hole. It treats the hole as a charge in a layered dielectric (after Komsa and Pasquarello, Phys. Rev. Lett. 110, 095505, 2013), whose permittivity is the slab's own answer to a field in r²SCAN. With a hole the bands' fillings are held, with few or no empty bands, so VASP's warnings of too few bands and of their order are expected. The energy is minimised until a step gains under 3 meV, or for at most 16 steps (twice, if those still gain over 30), in PBEsol from the ground state's orbitals, and then in each other functional from the last one's. That aims at the state which grows out of the ground state, though where the hole pulls an empty level down, electrons can drift into it. HSE06 took one point of that mesh, plus r²SCAN's change from there to the whole mesh. Charges are Bader's, from critic2, and count the hole's own. They're only a rough guide to a shift, since a hole makes its atom's basin swell, and the border between two atoms of one element moves easily. So a species' gain of Bader electrons overstates what the hole draws from the slab, most of all where its atom is bonded to the surface. A bond here is a distance within about 0.4 Å of the sum of two covalent radii.", "scale": "The calculation gives only differences, so each functional is made to match one measured line of each element, which no shift depends on: Ti 2p3/2 at 453.8 eV from the Fermi level in titanium (as given by the X-Ray Data Booklet), with HSE06 made to match r²SCAN on TiCl4 gas instead; O 1s at 539.9 eV in H2O gas (as given by Ozaki et al., 2016); C 1s at 290.84 eV in CH4 gas (as given by Wang and Chong, 2025). ", "known_errors": "Our lab check was on OH, water and small molecules on oxides, half of them on TiO₂. r²SCAN missed 14 measured shifts between two lines of one element in one sample by 0.30 eV on average, or 11% of their mean size (HSE06 by 0.31 eV and PBEsol by 0.29 eV), and by 1.1 at most, and had the right sign in 14 of the 14 of 0.2 eV or more. It missed 4 distances between lines of unlike elements by 0.34 eV on average, or 0.16% (HSE06 by 0.26 eV and PBEsol by 0.53 eV), and by 0.5 at most. That met our own marks. It had no case like this one, with such a species on this sort of substrate, so these values' errors may be larger. A transition metal's own line in a compound is less sure: r²SCAN missed 6 measured shifts of Ti, Cr, Fe and Co between gases by 0.45 eV on average, or 18% (HSE06 by 0.30 eV). The scale of Ti is set in a metallic crystal, and carries over to other materials less well. On such scales r²SCAN's binding energies of gases were off from measurements by -0.1 to +0.1 eV for Sn, -1.2 to -0.3 eV for Ti, -1.1 to -0.3 eV for Cr, +0.3 to +0.4 eV for Fe and +0.2 to +0.9 eV for Co (at most 0.3%), and no other element was tested. A distance between such a line and another element's has that error too, and shifts between like compounds should be surer. On the molecules by which we chose the PAW files, r²SCAN's shifts differed on average from those of all-electron PySCF, whose whole core relaxes, by 0.09 eV for Ti (3%; 3 molecules; 0.10 eV in the final-state part alone), 0.03 eV for O (2%; 8 molecules; 0.05 eV in the final-state part alone) and 0.05 eV for C (1%; 10 molecules; 0.03 eV in the final-state part alone). In tests on a few insulators and semiconductors, a line moved by 0.03 eV on average and 0.16 at most with the holes twice as far apart, at the same coverage (21 holes, in PBEsol); by 0.03 eV on average and 0.10 at most with a thicker slab (9 holes, in PBEsol); by 0.01 eV on average and 0.08 at most with a finer k-mesh (15 holes, in PBEsol); by 0.03 eV on average and 0.13 at most with a cutoff of 600 eV and exact projectors (9 holes, in r²SCAN). Between our thin slabs of one compound, the distance of the substrate's own lines from each other varies by up to about 0.4 eV (0.7 in SrTiO₃). No shift of a surface species from a free molecule was checked against measurements, and such a one also has the error of the face's vacuum level. The lines are for this coverage, and include the field of the species in the other cells. In three PBEsol tests outside metals, a quarter of the coverage moved a line by 0.14 to 0.37 eV, or 14 to 27% of the species' change to the vacuum level. A line also depends on its structure: bonds 0.02 Å shorter moved one molecule's Hf 4f by 0.22 eV.", "substrate": {"about": "Its own lines are of a hole on one atom near the clean slab's middle, which is only 5 Å under its outermost atoms, moved by their initial-state shifts to the mean of that element's atoms there.", "binding_energy_eV": {"Ti 2p3/2": {"r²SCAN": 463.5, "HSE06": 463.84, "PBEsol": 463.03}, "O 1s": {"r²SCAN": 535.65, "HSE06": 535.76, "PBEsol": 535.69}}, "standard_deviation_of_those_atoms'_levels_in_r²SCAN_eV": {"Ti": 0.06, "O": 0.12}, "electronic_permittivity_in_the_slab's_middle_in_r²SCAN": 5.7, "change_of_the_vacuum_level_from_the_clean_face's_in_r²SCAN_eV": -1.07}, "lines": [{"line": "Ti 2p3/2", "atom": "Ti1", "which_is": "Ti in C3H9O3Ti, bonded to 3 O, and to 2 O of the surface", "atoms_like_it_with_itself": 1, "bond_lengths_ang": {"O": [1.79, 1.83, 1.95], "surface O": [1.88, 2.0]}, "height_over_the_clean_face's_outermost_heavy_atom_ang": 0.8, "binding_energy_eV": {"r²SCAN": 463.07, "HSE06": 463.3, "PBEsol": 462.66}, "shifts": [{"from": "the substrate's own line", "eV": {"r²SCAN": -0.43, "HSE06": -0.54, "PBEsol": -0.37}, "initial-state_part_in_r²SCAN_eV": -0.92, "final-state_part_in_r²SCAN_eV": 0.49}, {"from": "free Ti(OMe)4's Ti bonded to 4 O", "eV": {"r²SCAN": 0.42, "HSE06": 0.48, "PBEsol": 0.35}, "initial-state_part_in_r²SCAN_eV": 1.73, "final-state_part_in_r²SCAN_eV": -1.31}], "in_r²SCAN": {"bader_charge_without_and_with_the_hole_e": [2.27, 2.06], "species'_gain_of_bader_electrons_with_the_hole": 0.49, "correction_for_the_hole's_images_already_included_eV": 2.75}}, {"line": "O 1s", "atom": "O2", "which_is": "O in C3H9O3Ti, bonded to C and Ti, and to Ti of the surface", "atoms_like_it_with_itself": 1, "bond_lengths_ang": {"C": [1.42], "Ti": [1.95], "surface Ti": [2.01]}, "height_over_the_clean_face's_outermost_heavy_atom_ang": 0.5, "binding_energy_eV": {"r²SCAN": 537.2, "HSE06": 537.29, "PBEsol": 537.25}, "shifts": [{"from": "the substrate's own line", "eV": {"r²SCAN": 1.55, "HSE06": 1.54, "PBEsol": 1.57}, "initial-state_part_in_r²SCAN_eV": 0.55, "final-state_part_in_r²SCAN_eV": 1.0}, {"from": "free Ti(OMe)4's O bonded to C and Ti", "eV": {"r²SCAN": 0.31, "HSE06": 0.38, "PBEsol": 0.25}, "initial-state_part_in_r²SCAN_eV": 1.71, "final-state_part_in_r²SCAN_eV": -1.4}], "in_r²SCAN": {"bader_charge_without_and_with_the_hole_e": [-1.19, -0.73], "species'_gain_of_bader_electrons_with_the_hole": 0.27, "correction_for_the_hole's_images_already_included_eV": 2.67}}, {"line": "C 1s", "atom": "C3", "which_is": "C in C3H9O3Ti, bonded to 3 H and O", "atoms_like_it_with_itself": 3, "bond_lengths_ang": {"H": [1.09, 1.09, 1.09], "O": [1.42]}, "height_over_the_clean_face's_outermost_heavy_atom_ang": 1.3, "binding_energy_eV": {"r²SCAN": 291.75, "HSE06": 291.82, "PBEsol": 291.62}, "shifts": [{"from": "free Ti(OMe)4's C bonded to 3 H and O", "eV": {"r²SCAN": -0.2, "HSE06": -0.17, "PBEsol": -0.28}, "initial-state_part_in_r²SCAN_eV": 1.03, "final-state_part_in_r²SCAN_eV": -1.23}], "in_r²SCAN": {"bader_charge_without_and_with_the_hole_e": [0.52, -0.55], "species'_gain_of_bader_electrons_with_the_hole": 0.19, "range_of_the_like_atoms'_initial-state_shifts_from_this_one_eV": [-0.05, 0.12], "correction_for_the_hole's_images_already_included_eV": 2.78}}, {"line": "O 1s", "atom": "O4", "which_is": "O in C3H9O3Ti, bonded to C and Ti", "atoms_like_it_with_itself": 2, "bond_lengths_ang": {"C": [1.4], "Ti": [1.79]}, "height_over_the_clean_face's_outermost_heavy_atom_ang": 2.2, "binding_energy_eV": {"r²SCAN": 537.03, "HSE06": 537.06, "PBEsol": 537.12}, "shifts": [{"from": "the substrate's own line", "eV": {"r²SCAN": 1.38, "HSE06": 1.3, "PBEsol": 1.44}, "initial-state_part_in_r²SCAN_eV": 0.24, "final-state_part_in_r²SCAN_eV": 1.14}, {"from": "free Ti(OMe)4's O bonded to C and Ti", "eV": {"r²SCAN": 0.14, "HSE06": 0.14, "PBEsol": 0.13}, "initial-state_part_in_r²SCAN_eV": 1.4, "final-state_part_in_r²SCAN_eV": -1.26}], "in_r²SCAN": {"bader_charge_without_and_with_the_hole_e": [-1.13, -0.68], "species'_gain_of_bader_electrons_with_the_hole": 0.26, "range_of_the_like_atoms'_initial-state_shifts_from_this_one_eV": [0.0, 0.12], "correction_for_the_hole's_images_already_included_eV": 2.87}}, {"line": "O 1s", "atom": "O5", "which_is": "surface O bonded to H and Ti, and to Ti of the species", "atoms_like_it_with_itself": 1, "bond_lengths_ang": {"H": [0.96], "Ti": [1.98], "species Ti": [2.0]}, "height_over_the_clean_face's_outermost_heavy_atom_ang": 0.4, "binding_energy_eV": {"r²SCAN": 537.7, "HSE06": 537.81, "PBEsol": 537.63}, "shifts": [{"from": "the substrate's own line", "eV": {"r²SCAN": 2.05, "HSE06": 2.05, "PBEsol": 1.94}, "initial-state_part_in_r²SCAN_eV": 0.59, "final-state_part_in_r²SCAN_eV": 1.46}], "in_r²SCAN": {"bader_charge_without_and_with_the_hole_e": [-1.27, -0.79], "correction_for_the_hole's_images_already_included_eV": 2.64}}, {"line": "Ti 2p3/2", "atom": "Ti6", "which_is": "surface Ti bonded to 5 O, and to O of the species", "atoms_like_it_with_itself": 1, "bond_lengths_ang": {"O": [1.91, 1.92, 1.96, 1.97, 2.01], "species O": [2.01]}, "height_over_the_clean_face's_outermost_heavy_atom_ang": -1.5, "binding_energy_eV": {"r²SCAN": 463.39, "HSE06": 463.72, "PBEsol": 462.93}, "shifts": [{"from": "the substrate's own line", "eV": {"r²SCAN": -0.11, "HSE06": -0.12, "PBEsol": -0.1}, "initial-state_part_in_r²SCAN_eV": -0.14, "final-state_part_in_r²SCAN_eV": 0.03}], "in_r²SCAN": {"bader_charge_without_and_with_the_hole_e": [2.34, 2.12], "correction_for_the_hole's_images_already_included_eV": 2.45}}, {"line": "O 1s", "atom": "O7", "which_is": "surface O bonded to 2 Ti, and to Ti of the species", "atoms_like_it_with_itself": 1, "bond_lengths_ang": {"Ti": [1.96, 2.37], "species Ti": [1.88]}, "height_over_the_clean_face's_outermost_heavy_atom_ang": -1.1, "binding_energy_eV": {"r²SCAN": 535.28, "HSE06": 535.35, "PBEsol": 535.33}, "shifts": [{"from": "the substrate's own line", "eV": {"r²SCAN": -0.38, "HSE06": -0.41, "PBEsol": -0.35}, "initial-state_part_in_r²SCAN_eV": -0.54, "final-state_part_in_r²SCAN_eV": 0.16}], "in_r²SCAN": {"bader_charge_without_and_with_the_hole_e": [-1.17, -0.76], "correction_for_the_hole's_images_already_included_eV": 2.56}}, {"line": "Ti 2p3/2", "atom": "Ti8", "which_is": "surface Ti bonded to 6 O", "atoms_like_it_with_itself": 1, "bond_lengths_ang": {"O": [1.77, 1.95, 1.98, 1.99, 2.01, 2.37]}, "height_over_the_clean_face's_outermost_heavy_atom_ang": -1.5, "doubt": "Its energy was slow to settle, probably as electrons drifted into a level that the hole pulls down. So every functional's value may include some or all of that transfer, and a measured line may be split, or lie higher. ", "binding_energy_eV": {"r²SCAN": 463.53, "HSE06": 463.85, "PBEsol": 463.06}, "shifts": [{"from": "the substrate's own line", "eV": {"r²SCAN": 0.03, "HSE06": 0.01, "PBEsol": 0.03}, "initial-state_part_in_r²SCAN_eV": -0.14, "final-state_part_in_r²SCAN_eV": 0.17}], "in_r²SCAN": {"bader_charge_without_and_with_the_hole_e": [2.32, 2.12], "correction_for_the_hole's_images_already_included_eV": 2.42}}], "agreement_of_the_functionals": {"shifts_whose_sign_they_agree_on": 10, "shifts_whose_sign_they_disagree_on": 0, "other_shifts_within_0.1_eV_of_zero_in_one_or_more": 1, "their_mean_span": "0.08 eV, or 13% of the shifts' mean size"}, "clean_face's_top_atoms'_binding_energies_in_r²SCAN_eV": ["O bonded to H and Ti, 0.1 Å deep: 536.17", "O bonded to H and Ti, 0.1 Å deep: 536.97", "Ti bonded to 5 O, 1.7 Å deep: 463.21", "O bonded to 2 Ti, 0.9 Å deep: 535.73", "O bonded to 3 Ti, 1.9 Å deep: 535.79", "O bonded to 3 Ti, 3.5 Å deep: 535.63"], "structure": {"about": "In Å, with z along the outward normal. The atoms with lines are numbered, and the rest of the species and the slab's nearest atoms follow.", "cell_ang": [[11.325, 0.0, 0.0], [0.0, 11.325, 0.0], [0.0, 0.0, 25.0]], "atoms": ["Ti1 0.00 0.00 0.00", "O2 -0.38 1.88 -0.35", "C3 -0.83 2.89 0.53", "O4 -1.15 -0.17 1.37", "O5 -0.01 -1.96 -0.37", "Ti6 -0.06 1.93 -2.34", "O7 0.01 0.02 -1.88", "Ti8 -0.01 -2.31 -2.32", "H -1.76 3.33 0.14", "H -0.07 3.66 0.62", "H -1.02 2.45 1.51", "C -2.46 -0.32 1.84", "H -2.45 -0.39 2.93", "H -2.92 -1.22 1.42", "H -3.07 0.54 1.53", "C 2.32 -0.47 1.75", "O 1.69 0.20 0.67", "H 1.60 -0.68 2.55", "H 3.11 0.18 2.15", "H 2.77 -1.40 1.40", "H -0.21 -2.69 0.22", "H 2.88 0.94 -0.34", "O -0.05 -4.04 -1.96", "O 0.01 3.80 -1.99", "O -1.92 1.96 -2.81", "O 1.88 -2.13 -2.75", "O 1.86 1.92 -2.77", "O -1.93 -2.08 -2.74", "O -0.03 1.74 -4.34", "O -0.02 -2.07 -4.31", "H -3.85 0.18 -0.85", "O -3.73 1.17 -0.86", "O 3.69 1.10 -0.88", "O 4.12 -1.42 -0.94", "O -4.18 -1.37 -0.96", "O -3.79 3.90 -1.72", "H 4.02 -0.42 -0.92", "Ti -1.93 1.73 -4.74", "Ti 1.85 1.73 -4.74", "Ti 1.86 -2.01 -4.74", "Ti -1.90 -2.00 -4.75", "H -5.14 -1.39 -0.75", "Ti -3.81 2.18 -2.31", "Ti -0.02 -5.85 -2.59"]}, "run_times": ["the ground state of a slab in VASP, in PBEsol and then r²SCAN, with its answer to a field (141 atoms): 1,301 s on 16 vCPUs (Intel Xeon).", "the ground state of a slab in VASP, in PBEsol and then r²SCAN and then HSE06 (141 atoms): 4,013 s on 16 vCPUs (AMD EPYC).", "a core hole of a slab in VASP, in PBEsol and then r²SCAN, 8 runs (141 atoms): 941 to 2,095 s each on 16 vCPUs (AMD EPYC).", "a core hole of a slab in VASP, in PBEsol and then r²SCAN and then HSE06, 8 runs (141 atoms): 2,426 to 4,480 s each on 16 vCPUs (AMD EPYC, Intel Xeon)."]}